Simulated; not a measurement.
{"formula": "BP", "space_group": "P6_3mc", "property": "point defect", "of": {"defect": "C on P's site"}, "method": {"name": "HSE06 supercell at one k-point, with the atoms held where r²SCAN left them after a search in PBEsol, and corrected for its size", "program": "VASP 6.6.1, with our DFT code for the band gap and the permittivities, and pydefect 0.10.1 for the correction", "known_error": "Only two deep acceptors' levels were checked, which were 0.06 and 0.13 eV deeper than measured."}, "notes": ["Charges from +1 to −1 were calculated, in a supercell of 72 atoms whose images lie 9.6 Å apart. There, at one mean-value k-point, away from Γ, VASP relaxed six defect structures with PBEsol, and then, with r²SCAN, the best at each charge that the defect held. A relaxation stops, often at its first step in the second functional, once it is predicted to gain under 4 meV more in the first or 8 meV in the second, and that gain is counted. One that runs out of steps may have up to 50 meV left. The size correction (after Kumagai and Oba) uses a static permittivity of 8.6 to 9.1 by axis.", "Only the nearest neighbours are listed, so longer bonds may be left out.", "A shallow level's depth isn't the hybrid's own, since the model takes its mass and permittivity from the study in r²SCAN.", "The remaining notes are on the crystal's structure and ground state.", "A real form can lie above another if it is made at high pressure or temperature. DFT can also misrank two forms, as r²SCAN puts rutile above anatase, and hcp Co above bcc.", "The gap in r²SCAN is typically 20 to 30% too narrow, by our tests."], "caution": "Some of these results are doubtful; see the notes after them.", "values": {"host_band_gap_eV": 1.71, "stable_charges": [0, -1], "transition_levels": [{"charges": "0/-1", "above_valence_band_eV": 0.08, "below_conduction_band_eV": 1.63, "kind": "shallow acceptor"}]}, "structure": {"cell": {"a": 3.191, "c": 5.295}, "sites": [["B", "2b", "1/3", "2/3", 0], ["P", "2b", "1/3", "2/3", 0.3742]], "relaxed_in": "r²SCAN", "starting_structure": "a calculated one from the Materials Project"}, "ground_state": {"method": "r²SCAN", "program": "our DFT code", "energy_above_hull_meV_per_atom": 14, "magnetic_order": "none"}, "notes_on_the_results": {"notes": ["VASP then ran HSE06 on two of the defect's structures and on the perfect cell, with the atoms held. Those are the states that were stable in r²SCAN or might become so, and the hybrid hasn't tested any other charge. The valence-band top is the perfect cell's highest level, moved by r²SCAN's step from its k-point to the true top, and the gap of 1.7 eV is HSE06's by our DFT code.", "As the Fermi level rises through the gap, the defect's charge goes from 0 to −1. (0/−1) is shallow: no deeper state of its hole was found, and a hydrogen-like model with a calculated band mass of 0.44 free-electron masses binds it by roughly 0.077 eV. No positive state was found to be stable in the gap.", "Counting from the valence-band top, the study from r²SCAN's energies, in the same gap, has (0/−1) shallow, about 0.077 eV from the valence-band top by a hydrogen-like model.", "At a charge of −1, it has 4 B at 1.70 to 1.74 Å, where P had 4 B at 1.96 Å.", "In HSE06 some of the charge is in a band at a charge of 0, so that state is left out.", "These further numbers aren't settled. A state at a charge of 0 isn't counted, since some of the charge is in a band. If it is counted, then by HSE06's own states, at 0 and −1, (0/−1) lies 0.00 eV above the valence-band top. The energy of so spread a hole depends on the cell. At its one k-point, the perfect crystal's highest filled level lies 0.50 eV below the valence-band top, and the hole gains up to 0.16 eV by exchange with itself.", "The remaining notes are on the crystal's structure and ground state.", "The crystal lies 14 meV per atom above another structure of this formula, a measured one (COD 9008835) in space group F-43m."]}, "run_times": {"this_property": ["Our DFT code, r²SCAN single point (4 atoms, 245 k-points): 3 s on 4 vCPUs (Intel Xeon 6975P-C).", "Our DFT code, HSE06 single point with band energies (4 atoms, 405 k-points, bands at 1 k-point): 20 s on 16 vCPUs (Intel Xeon).", "Our DFT code, r²SCAN single point with band energies (4 atoms, 486 k-points, bands at 4 k-points): 3 s on 4 vCPUs (Intel Xeon 6975P-C).", "Our DFT code, r²SCAN DFPT Γ-point phonons, permittivity and Born charges with their ground state (4 atoms, 405 k-points, further k-points of its own for the field's response): 23 s on 4 vCPUs (Intel Xeon).", "pydefect, finite-size charge corrections, 6 runs: 2 to 3 s each on 4 vCPUs (AMD EPYC), summing to 15 s.", "Its runs, timed or not, include those on the perfect crystal, and the semilocal search for the defect's structures."]}}